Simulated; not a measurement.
{"material": "amorphous P₂O₅ on monolayer WSe₂", "family": "amorphous insulators on monolayer channels", "design": {"channel": "WSe2", "host": "P", "guest": null, "share": 0.3, "nitrogen": 0}, "what": "one periodic stack of amorphous P₂O₅ and monolayer WSe₂, with two interfaces", "formula": "W12H8O99P38Se24", "method": "A stack is periodic, with one perfect trigonal prismatic sheet of 12 formula units between the two faces of a film of the insulator. The film was melted and quenched alone by the learned potential PET-MAD, with every mass set to 25 u, and four hydrogens on each face, which extra anions balance (two H₂O in an oxide). Restraints kept it within 21 Å, the anions apart, and each hydrogen on an anion near its face. That potential, with D3's dispersion, laid the sheet on the film and set the stack's height. Then r²SCAN+rVV10 relaxed its atoms for up to about eight steps at Γ, and r²SCAN at one other k-point lined up the sheet and the film's middle by the potentials at their atoms. The insulator's edges are medians over 6 cells of the glass alone, which PET-MAD quenched and r²SCAN relaxed. They are from PBE0 with 1/ε∞ of exact exchange, in one snapshot of PET-MAD's zero-point and 300 K vibrations. The sheet is cut from the 2H crystal, as r²SCAN+rVV10 relaxes that. Its edges are the free sheet's in HSE06, each moved as spin–orbit coupling moves r²SCAN's. The code is our DFT code, but for the crystal, the spin–orbit shifts and the glass's ε∞, which are VASP's.", "check_against_measurements": {"summary": "This method failed its check, against 20 barriers for holes by photoemission on MoS₂ and WS₂ of one or more layers. A change of insulator was 1.31 eV off (root mean square), where 0.5 was allowed and predicting no change gives 1.28. The values were 1.0 eV off, and the worst, one each of TiO₂ and ZnO, 2.5 eV. Three changes of channel on silica were 0.95 eV off, against 0.57. Six conduction edges by internal photoemission were from 0.4 eV too low to 1.4 eV too high. These figures are from before hydrogen was tethered to the anions in the melt. The channel's gap, which the barrier for electrons subtracts, is unchecked, as are the density, the permittivity and the bonds.", "properties": {}}, "caveats": ["The barriers rest on the dipoles of the film's faces, which the potential and the assumed amount of hydrogen set, and the standard errors leave that out. The potential feels no long-range field, and nothing keeps a film unpolarised. So a stack's barriers are for the film's middle, between faces whose own can differ by 2 eV. An insulator that is grown on a sheet may meet it quite differently, and its screening of the sheet's gap isn't included.", "A stack has a gap if r²SCAN gives it over 0.3 eV at its one k-point. The others are averaged in, and the mean is unsound if they are the majority.", "By our own rule, a cell is partly crystallised if its cations' strongest Bragg peak is over half a perfect crystal's. Glassy ones have 0.15 to 0.4 of it, and some lie between.", "The hybrid's gaps of these glasses can miss those of real films by about 2 eV either way. Silica's is 9.9 eV against a measured 8.9 (Afanas'ev and Stesmans, 2000).", "The quick quench leaves defects in some films, such as molecules of water, or silicon with under four anions."], "this_stack": {"electron_barrier_ev": 2.09, "hole_barrier_ev": 5.055, "r2scan_gap_at_one_k_point_ev": 2.277}, "mean_of_all_stacks": {"electron_barrier_ev": 1.637, "hole_barrier_ev": 5.508, "percent_with_a_gap": 87.5}, "partly_crystallised": false, "strongest_bragg_peak_of_the_cations": 0.193, "closest_pair_across_without_hydrogen": {"atoms": "Se–O", "angstrom": 3.13}, "hydrogens_on_no_anion": 0, "quench_ps": 14.7, "structure_from_learned_potential": {"lattice_angstrom": [[11.424, 0.0, 0.0], [-5.712, 9.894, 0.0], [0.0, 0.0, 27.63]], "sites_fractional": [["W", 0.1598, 0.6688, 0.0536], ["Se", 0.8278, 0.3371, 0.9925], ["Se", 0.8255, 0.3368, 0.1131], ["W", 0.3263, 0.0029, 0.0531], ["Se", 0.9938, 0.6689, 0.9927], ["Se", 0.9928, 0.6698, 0.1131], ["W", 0.16, 0.1691, 0.0537], ["Se", 0.8266, 0.8367, 0.9929], ["Se", 0.8269, 0.8363, 0.1131], ["W", 0.3257, 0.5022, 0.0537], ["Se", 0.9929, 0.1698, 0.9946], ["Se", 0.9929, 0.1694, 0.1139], ["W", 0.4934, 0.837, 0.0536], ["Se", 0.1593, 0.502, 0.9933], ["Se", 0.1598, 0.5027, 0.114], ["W", 0.493, 0.3364, 0.053], ["Se", 0.16, 0.0033, 0.9927], ["Se", 0.1595, 0.0015, 0.1129], ["W", 0.6604, 0.6697, 0.0532], ["Se", 0.3256, 0.3357, 0.9932], ["Se", 0.3266, 0.3357, 0.1137], ["W", 0.8258, 0.0028, 0.0535], ["Se", 0.4926, 0.6699, 0.994], ["Se", 0.4937, 0.6699, 0.1135], ["W", 0.6604, 0.1709, 0.0526], ["Se", 0.3264, 0.8357, 0.994], ["Se", 0.3265, 0.8368, 0.1137], ["W", 0.8264, 0.5028, 0.0529], ["Se", 0.4928, 0.1698, 0.9926], ["Se", 0.4933, 0.1697, 0.113], ["W", 0.9932, 0.836, 0.0526], ["Se", 0.66, 0.5034, 0.9927], ["Se", 0.6597, 0.5028, 0.1133], ["W", 0.9926, 0.3368, 0.0537], ["Se", 0.6602, 0.0033, 0.9927], ["Se", 0.6595, 0.0048, 0.1126], ["O", 0.1738, 0.1101, 0.2167], ["O", 0.6723, 0.2217, 0.3746], ["P", 0.5104, 0.7983, 0.6832], ["O", 0.0289, 0.8219, 0.6478], ["O", 0.2408, 0.5554, 0.8127], ["O", 0.2844, 0.2785, 0.5483], ["O", 0.3975, 0.4552, 0.2916], ["O", 0.7095, 0.0878, 0.7828], ["P", 0.8318, 0.5633, 0.3985], ["P", 0.5719, 0.8511, 0.2579], ["O", 0.2081, 0.4399, 0.5667], ["O", 0.503, 0.279, 0.3968], ["P", 0.4142, 0.0335, 0.5858], ["O", 0.5927, 0.8569, 0.3963], ["O", 0.123, 0.3616, 0.7311], ["O", 0.5, 0.0783, 0.6289], ["P", 0.8545, 0.8862, 0.8186], ["P", 0.2422, 0.6612, 0.4405], ["P", 0.2325, 0.8291, 0.871], ["O", 0.3214, 0.1241, 0.7661], ["O", 0.0998, 0.5041, 0.4265], ["O", 0.2359, 0.9967, 0.6943], ["P", 0.6551, 0.4588, 0.7689], ["P", 0.5184, 0.5464, 0.6966], ["O", 0.2973, 0.1736, 0.3023], ["O", 0.5303, 0.8187, 0.6318], ["O", 0.5453, 0.1573, 0.7888], ["O", 0.113, 0.4994, 0.3337], ["O", 0.4383, 0.4434, 0.429], ["O", 0.5775, 0.9198, 0.7196], ["O", 0.3289, 0.0281, 0.2571], ["P", 0.2106, 0.0675, 0.2607], ["P", 0.1743, 0.8963, 0.6472], ["P", 0.2178, 0.6733, 0.6785], ["O", 0.7989, 0.0856, 0.3645], ["P", 0.5601, 0.7062, 0.8321], ["O", 0.4198, 0.2633, 0.4808], ["P", 0.2145, 0.338, 0.7028], ["O", 0.6931, 0.3611, 0.7437], ["O", 0.59, 0.4831, 0.5562], ["P", 0.3008, 0.6875, 0.8343], ["O", 0.1664, 0.2049, 0.8139], ["P", 0.318, 0.1667, 0.5238], ["P", 0.6983, 0.2286, 0.7685], ["O", 0.6974, 0.8425, 0.8304], ["O", 0.3534, 0.6031, 0.43], ["O", 0.9845, 0.7426, 0.2311], ["O", 0.7926, 0.475, 0.44], ["O", 0.8952, 0.8527, 0.8685], ["O", 0.6789, 0.9073, 0.2168], ["O", 0.2532, 0.9856, 0.6044], ["O", 0.0876, 0.9432, 0.2878], ["O", 0.7879, 0.1783, 0.2146], ["O", 0.3645, 0.6556, 0.3269], ["O", 0.9968, 0.3689, 0.6217], ["O", 0.5049, 0.357, 0.7894], ["P", 0.0401, 0.1818, 0.8348], ["P", 0.6469, 0.5779, 0.6043], ["O", 0.2369, 0.396, 0.4814], ["O", 0.9098, 0.0435, 0.8181], ["O", 0.4417, 0.2467, 0.6877], ["P", 0.7921, 0.206, 0.3544], ["O", 0.6367, 0.6884, 0.3482], ["O", 0.213, 0.3598, 0.6462], ["P", 0.9505, 0.8344, 0.2629], ["P", 0.4399, 0.2036, 0.8027], ["P", 0.1735, 0.3145, 0.5325], ["P", 0.3144, 0.1472, 0.7092], ["O", 0.2585, 0.7083, 0.8888], ["O", 0.7949, 0.2487, 0.3007], ["O", 0.9405, 0.4126, 0.2384], ["O", 0.4706, 0.8919, 0.2566], ["O", 0.6635, 0.8931, 0.3049], ["P", 0.7247, 0.054, 0.7284], ["O", 0.8354, 0.0411, 0.7095], ["P", 0.3849, 0.2794, 0.4275], ["O", 0.0344, 0.2117, 0.5268], ["O", 0.5253, 0.6108, 0.7927], ["P", 0.3736, 0.5071, 0.4617], ["O", 0.1848, 0.7319, 0.2953], ["P", 0.1414, 0.4331, 0.6185], ["O", 0.0997, 0.8135, 0.8799], ["O", 0.8752, 0.8325, 0.7741], ["P", 0.6749, 0.848, 0.3585], ["P", 0.8977, 0.3234, 0.8536], ["P", 0.7885, 0.7177, 0.3547], ["O", 0.5135, 0.6899, 0.2539], ["O", 0.4643, 0.5763, 0.5068], ["O", 0.0314, 0.1732, 0.8916], ["O", 0.9988, 0.2351, 0.268], ["O", 0.2002, 0.047, 0.5063], ["O", 0.7074, 0.657, 0.4828], ["O", 0.8007, 0.3205, 0.8075], ["O", 0.205, 0.1964, 0.7069], ["O", 0.7111, 0.1848, 0.7136], ["O", 0.9571, 0.565, 0.3693], ["O", 0.23, 0.5868, 0.6343], ["O", 0.4241, 0.1731, 0.5594], ["O", 0.5499, 0.6379, 0.8824], ["P", 0.3887, 0.5747, 0.2826], ["P", 0.4255, 0.1492, 0.2935], ["O", 0.1032, 0.6063, 0.7102], ["O", 0.6229, 0.5206, 0.7207], ["O", 0.4061, 0.9413, 0.5478], ["O", 0.8192, 0.2063, 0.887], ["O", 0.2519, 0.5596, 0.2582], ["O", 0.6456, 0.6975, 0.5717], ["O", 0.3979, 0.1738, 0.8532], ["O", 0.249, 0.8084, 0.6534], ["O", 0.8819, 0.723, 0.4002], ["P", 0.8925, 0.2632, 0.2547], ["O", 0.2514, 0.7407, 0.3979], ["O", 0.9184, 0.3289, 0.3804], ["O", 0.5623, 0.6964, 0.7036], ["O", 0.4783, 0.0561, 0.4316], ["O", 0.3563, 0.9585, 0.89], ["O", 0.9956, 0.2879, 0.8213], ["O", 0.2496, 0.2009, 0.4085], ["P", 0.2234, 0.6316, 0.3039], ["O", 0.8809, 0.8939, 0.2373], ["O", 0.4621, 0.7696, 0.8367], ["O", 0.3612, 0.7207, 0.7046], ["O", 0.518, 0.5239, 0.6402], ["O", 0.8697, 0.7354, 0.3054], ["P", 0.5175, 0.1461, 0.3909], ["O", 0.7312, 0.5478, 0.3567], ["O", 0.2657, 0.8013, 0.8159], ["O", 0.7437, 0.5563, 0.8038], ["O", 0.2357, 0.6729, 0.4925], ["O", 0.5519, 0.2589, 0.2756], ["O", 0.4354, 0.0797, 0.342], ["O", 0.768, 0.6002, 0.6281], ["O", 0.8277, 0.878, 0.3628], ["O", 0.3747, 0.4498, 0.7144], ["P", 0.0257, 0.4799, 0.3792], ["P", 0.6139, 0.6111, 0.5229], ["O", 0.9679, 0.463, 0.8711], ["H", 0.9813, 0.7542, 0.1962], ["H", 0.7506, 0.0799, 0.2152], ["H", 0.762, 0.8974, 0.2237], ["H", 0.8658, 0.4265, 0.2303], ["H", 0.5577, 0.6912, 0.9108], ["H", 0.9455, 0.1726, 0.8999], ["H", 0.3714, 0.049, 0.8763], ["H", 0.9685, 0.8304, 0.8679]]}, "structure_after_r2scan": {"lattice_angstrom": [[11.424, 0.0, 0.0], [-5.712, 9.894, 0.0], [0.0, 0.0, 27.63]], "sites_fractional": [["W", 0.1094, 0.6705, 0.0534], ["Se", 0.7763, 0.3383, 0.9922], ["Se", 0.7758, 0.3391, 0.1134], ["W", 0.2755, 0.0046, 0.053], ["Se", 0.9431, 0.6704, 0.9923], ["Se", 0.9423, 0.6723, 0.1131], ["W", 0.1096, 0.1709, 0.0527], ["Se", 0.7755, 0.8385, 0.992], ["Se", 0.7764, 0.8378, 0.1125], ["W", 0.2752, 0.504, 0.0531], ["Se", 0.9427, 0.1725, 0.9929], ["Se", 0.9433, 0.171, 0.1132], ["W", 0.443, 0.8387, 0.0532], ["Se", 0.1089, 0.5044, 0.9925], ["Se", 0.1095, 0.5041, 0.114], ["W", 0.4423, 0.338, 0.0529], ["Se", 0.1101, 0.0051, 0.9917], ["Se", 0.1082, 0.0035, 0.1128], ["W", 0.6091, 0.6707, 0.0527], ["Se", 0.2757, 0.3381, 0.9922], ["Se", 0.2756, 0.3374, 0.1135], ["W", 0.7753, 0.0051, 0.0528], ["Se", 0.4418, 0.6714, 0.9928], ["Se", 0.4429, 0.6712, 0.1134], ["W", 0.6094, 0.1719, 0.0529], ["Se", 0.275, 0.837, 0.9935], ["Se", 0.2762, 0.8384, 0.1138], ["W", 0.7752, 0.5045, 0.0529], ["Se", 0.4425, 0.1713, 0.9924], ["Se", 0.4423, 0.1714, 0.1135], ["W", 0.9431, 0.8384, 0.052], ["Se", 0.6091, 0.5037, 0.9923], ["Se", 0.6087, 0.5046, 0.1134], ["W", 0.9427, 0.3388, 0.0532], ["Se", 0.6088, 0.0051, 0.9922], ["Se", 0.6094, 0.0058, 0.1133], ["O", 0.1882, 0.1244, 0.2173], ["O", 0.6965, 0.2558, 0.3742], ["P", 0.496, 0.7734, 0.6837], ["O", 0.0293, 0.811, 0.6452], ["O", 0.2585, 0.5297, 0.8174], ["O", 0.2862, 0.2802, 0.5507], ["O", 0.4071, 0.4709, 0.2811], ["O", 0.7092, 0.0657, 0.7782], ["P", 0.8607, 0.5817, 0.4031], ["P", 0.5941, 0.8726, 0.2574], ["O", 0.1998, 0.433, 0.5697], ["O", 0.5259, 0.3009, 0.4033], ["P", 0.4159, 0.0219, 0.5839], ["O", 0.6103, 0.8577, 0.3956], ["O", 0.1341, 0.3612, 0.7323], ["O", 0.4889, 0.0518, 0.6299], ["P", 0.8638, 0.8637, 0.8077], ["P", 0.2661, 0.6753, 0.445], ["P", 0.246, 0.8111, 0.8682], ["O", 0.3323, 0.1116, 0.7608], ["O", 0.1324, 0.5157, 0.426], ["O", 0.2385, 0.9997, 0.6858], ["P", 0.6654, 0.4446, 0.771], ["P", 0.5309, 0.5419, 0.7017], ["O", 0.312, 0.1955, 0.3033], ["O", 0.5067, 0.7776, 0.6316], ["O", 0.5516, 0.1428, 0.7879], ["O", 0.1346, 0.52, 0.333], ["O", 0.4604, 0.4581, 0.4376], ["O", 0.5569, 0.9042, 0.7153], ["O", 0.3572, 0.0594, 0.2582], ["P", 0.2306, 0.0874, 0.2611], ["P", 0.1748, 0.8821, 0.6449], ["P", 0.2041, 0.6555, 0.6833], ["O", 0.8031, 0.1024, 0.363], ["P", 0.5797, 0.6951, 0.8327], ["O", 0.4321, 0.2673, 0.4866], ["P", 0.2281, 0.3384, 0.7053], ["O", 0.699, 0.3474, 0.7428], ["O", 0.5998, 0.4769, 0.5607], ["P", 0.3149, 0.6647, 0.8362], ["O", 0.1821, 0.195, 0.8143], ["P", 0.3219, 0.1687, 0.5275], ["P", 0.7026, 0.212, 0.7661], ["O", 0.712, 0.833, 0.8226], ["O", 0.3848, 0.6251, 0.4384], ["O", 0.0151, 0.7653, 0.231], ["O", 0.8229, 0.4943, 0.4448], ["O", 0.9073, 0.8316, 0.8567], ["O", 0.7045, 0.9338, 0.2177], ["O", 0.2484, 0.9465, 0.5975], ["O", 0.1118, 0.9603, 0.2889], ["O", 0.8041, 0.2031, 0.2155], ["O", 0.3846, 0.669, 0.324], ["O", 0.9924, 0.3287, 0.6278], ["O", 0.5118, 0.3423, 0.7884], ["P", 0.0465, 0.1551, 0.8311], ["P", 0.6636, 0.5648, 0.61], ["O", 0.2547, 0.4124, 0.486], ["O", 0.9339, 0.0227, 0.8029], ["O", 0.4477, 0.246, 0.6836], ["P", 0.8104, 0.2298, 0.3534], ["O", 0.6618, 0.6921, 0.3479], ["O", 0.2326, 0.3694, 0.6488], ["P", 0.9752, 0.849, 0.2642], ["P", 0.4449, 0.188, 0.8005], ["P", 0.1772, 0.3171, 0.533], ["P", 0.3222, 0.1444, 0.7055], ["O", 0.2709, 0.6923, 0.8891], ["O", 0.8161, 0.2786, 0.3008], ["O", 0.9632, 0.4381, 0.2376], ["O", 0.4994, 0.9215, 0.2598], ["O", 0.6814, 0.8938, 0.3045], ["P", 0.7114, 0.031, 0.7233], ["O", 0.8097, 0.0044, 0.7008], ["P", 0.4048, 0.2944, 0.4334], ["O", 0.0422, 0.214, 0.5211], ["O", 0.5359, 0.5889, 0.7965], ["P", 0.3959, 0.5229, 0.4697], ["O", 0.2099, 0.7588, 0.3004], ["P", 0.1358, 0.4165, 0.6228], ["O", 0.1144, 0.8, 0.8741], ["O", 0.8665, 0.7988, 0.7629], ["P", 0.6917, 0.8491, 0.3576], ["P", 0.899, 0.2919, 0.8514], ["P", 0.8161, 0.7296, 0.3553], ["O", 0.5266, 0.7111, 0.2484], ["O", 0.4819, 0.5841, 0.5165], ["O", 0.0175, 0.1213, 0.8862], ["O", 0.0153, 0.2587, 0.2696], ["O", 0.2066, 0.0521, 0.5069], ["O", 0.7173, 0.6525, 0.4873], ["O", 0.8118, 0.3005, 0.8031], ["O", 0.2133, 0.1946, 0.7074], ["O", 0.7064, 0.1672, 0.7103], ["O", 0.9918, 0.5907, 0.3756], ["O", 0.2008, 0.5712, 0.6359], ["O", 0.4155, 0.1681, 0.567], ["O", 0.5914, 0.6455, 0.8842], ["P", 0.402, 0.5936, 0.2759], ["P", 0.446, 0.181, 0.2953], ["O", 0.0919, 0.5928, 0.7162], ["O", 0.6366, 0.5171, 0.7246], ["O", 0.4304, 0.9613, 0.5398], ["O", 0.811, 0.1686, 0.8803], ["O", 0.2655, 0.5875, 0.2552], ["O", 0.6777, 0.6948, 0.5791], ["O", 0.3958, 0.1525, 0.8499], ["O", 0.2463, 0.7967, 0.6607], ["O", 0.9029, 0.7392, 0.4037], ["P", 0.9118, 0.2888, 0.254], ["O", 0.2822, 0.7593, 0.403], ["O", 0.9419, 0.3482, 0.3803], ["O", 0.5633, 0.6892, 0.7084], ["O", 0.5104, 0.0757, 0.4304], ["O", 0.3722, 0.941, 0.8852], ["O", 0.0002, 0.2604, 0.8195], ["O", 0.2717, 0.2204, 0.4124], ["P", 0.2446, 0.6543, 0.3038], ["O", 0.8943, 0.9013, 0.2424], ["O", 0.4768, 0.7515, 0.8383], ["O", 0.3479, 0.6887, 0.7061], ["O", 0.5356, 0.5235, 0.645], ["O", 0.9038, 0.7484, 0.3083], ["P", 0.5435, 0.1717, 0.3919], ["O", 0.7637, 0.5601, 0.3594], ["O", 0.278, 0.7734, 0.8141], ["O", 0.7541, 0.5344, 0.8075], ["O", 0.2446, 0.6788, 0.4965], ["O", 0.5719, 0.2962, 0.28], ["O", 0.4566, 0.1107, 0.3438], ["O", 0.7776, 0.5682, 0.6331], ["O", 0.847, 0.8881, 0.3624], ["O", 0.3869, 0.4418, 0.7181], ["P", 0.0532, 0.4976, 0.3803], ["P", 0.6324, 0.611, 0.5297], ["O", 0.969, 0.4287, 0.8712], ["H", 0.9833, 0.7522, 0.1973], ["H", 0.774, 0.106, 0.2133], ["H", 0.7833, 0.9172, 0.224], ["H", 0.9015, 0.4482, 0.2163], ["H", 0.6285, 0.7148, 0.909], ["H", 0.9323, 0.1216, 0.8943], ["H", 0.3793, 0.0293, 0.8741], ["H", 0.9817, 0.8106, 0.858]]}, "definitions": "The barrier for holes is the channel's valence edge less the insulator's, and that for electrons is the insulator's conduction edge less the channel's. By our own rule, the glass's valence edge passes over one filled level for every 20 anions, which in oxides usually puts it 0.2 to 0.7 eV under the highest, and with nitrogen can put it further. Its conduction edge passes over up to as many empty levels that are spread over fewer than ten atoms.", "run_times": ["r²SCAN and HSE06 on the channel in our DFT code, 2 runs (3 to 12 atoms): 24 to 45 s each on 16 vCPUs (AMD EPYC, Intel Xeon).", "melt, quench and vibrations of the glass with PET-MAD, 6 runs (112 atoms): 2,227 to 4,585 s each on 4 vCPUs (AMD EPYC).", "r²SCAN relaxation of the glass in our DFT code, 6 runs (112 atoms): 419 to 1,302 s each on 16 vCPUs (AMD EPYC, Intel Xeon).", "levels of the glass in our DFT code, once with HSE06 and twice with dielectric-dependent PBE0, 6 runs (112 atoms): 231 to 445 s each on 16 vCPUs (AMD EPYC, Intel Xeon).", "melt and quench of the film with PET-MAD, 16 runs (145 atoms): 1,246 to 2,628 s each on 4 vCPUs (AMD EPYC, Intel Xeon).", "relaxation of the sheet on the film with PET-MAD and D3, 16 runs (181 atoms): 452 to 1,243 s each on 4 vCPUs (AMD EPYC).", "r²SCAN+rVV10 relaxation of the stack in our DFT code, 16 runs (181 atoms): 85 to 375 s each on 16 vCPUs (AMD EPYC, Intel Xeon)."]}